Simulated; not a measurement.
{"material": "A free film of polar orthorhombic (Pca2₁) ZrO2 with (001) faces, 6 layers of cations thick, at its crystal's own lattice, with 1 × (O replaced by 2 Cl) on each face of the cell", "series": ["A free film of polar orthorhombic (Pca2₁) ZrO2 with (001) faces, 6 layers of cations thick, at its crystal's own lattice, with both faces ended alike. What changes is the ending.", "A free film of a compound in the phase polar orthorhombic (Pca2₁) with (001) faces, 6 layers of cations thick, at its crystal's own lattice, with 1 × (O replaced by 2 Cl) on each face of the cell. What changes is the compound.", "A free film of ZrO2 with faces that come from the fluorite cube's {100}, 6 layers of cations thick, at its crystal's own lattice, with 1 × (O replaced by 2 Cl) on each face of the cell. What changes is the phase and its face."], "method": "Plane-wave PAW DFT in VASP 6.6.1, with static nuclei and a 600 eV cutoff, on a neutral periodic film of Zr12O22Cl4 with 14 Å of vacuum and a dipole correction. It was cut from the crystal's r²SCAN+rVV10 structure (indexed on a cell of 5.273, 5.062 and 5.085 Å at 90.0°, 90.0° and 90.0°), with a face of 5.062 × 5.273 Å at 90.0°. Energies are on a 2×2 k-mesh that is shifted off Γ. Levels are on a 2×2 one with Γ, which can miss a band's edge, and so are HSE06's energies, as differences from r²SCAN+rVV10's. One-shot HSE06 is HSE06's energy and levels on r²SCAN+rVV10's orbitals, without self-consistency. There is no vibrational energy, substrate or electrode. The learned potential PET-MAD, with an electrostatic term of ours, relaxed 858 arrangements of a face on 1 cut of the crystal, with the inside held, and then 56 whole films. It also relaxed 1 start made from the forms that like films take at another thickness or strain, in a smaller cell or in a like compound. With steps from PET-MAD, r²SCAN+rVV10 relaxed 6 structures, and this is the lowest. The others ended +0.10, +0.12, +0.15, +0.15 and +0.19 eV from it. One that only DFT keeps may have little or no barrier against leaving its phase. No larger cell was searched, and no other phase unless this film or a like one fell into it. Every atom was free, with no symmetry. The other functionals' values are single points on that structure and on its crystal's. By our own marks, a film keeps its phase if at most a twentieth of its middle layers' bonds break, as few are new, and as vectors they lie within 0.35 Å of the crystal's on average. A bond that moves by over 1.2 Å counts as broken.", "known_errors": ["We have no measured energy for this sort of ending.", "The crystals' ionisation energies in HSE06, one-shot or self-consistent, against 9 from photoemission on oxides and GaN: 7% off on average (our mark is 10%), and 3 are too large in size; the changes between them are 71% off (mark 50%), and 24 of 27 go the right way. This missed our marks.", "A search with twice the effort, from another seed, found a lower form, by over 0.02 J/m², in 3 of 34 films with an ending or moved ions that keep their phase. The largest gain was 0.09 J/m², or 8% of their mean surface energy.", "The records give the forms so found, but a film with no such start may have missed as much.", "In PBEsol, Quantum ESPRESSO's energies for each area differ from VASP's by 1.1% on average, in 82 of our bare films.", "On average over the 319 of our bare ZrO2 films that had both, one-shot HSE06 differs from self-consistent HSE06 by 0.2% in the energy for each area, +0.05 eV (+0.6%) in the ionisation energy and +0.12 eV (+2.4%) in the gap."], "doubts": ["Some of these results are doubtful; see the notes after them."], "thickness_at_the_crystal's_density_nm": 1.53, "r²SCAN+rVV10_phase": "Of the 42 bonds that its middle has as cut, it has broken 13, and it has made 4 new. As vectors they lie 0.79 Å from the crystal's. The coordination there is 6.8. So it has left its phase, as it was cut. Of the compound's crystals that we calculated, each turned and strained to fit, the nearest to its middle is polar orthorhombic (Pca2₁), with the atoms a root-mean-square 0.03 Å off, and the next is non-polar orthorhombic (Pbcn), at 0.35 Å. So it may be the same phase turned or shifted.", "energies": {"about": "The film's energy over that of its crystal and the gases, for the area of its two faces, so it's their mean. The cell takes up 4 HCl and gives off 2 H2O, as free molecules at 0 K.", "excess_energy_J_per_m2": {"r²SCAN+rVV10": 1.092, "r²SCAN": 1.013, "PBEsol": 0.882, "LDA": 0.871, "one-shot HSE06": 0.951, "HSE06": 0.945, "spread_as_percent_of_the_main_value": 20}, "the_compound's_usual_phase": "monoclinic (P2₁/c)", "the_film's_energy_over_that_phase's_crystal_and_the_gases_meV_per_cation": {"r²SCAN+rVV10": 337.9, "r²SCAN": 331.3, "PBEsol": 297.1, "LDA": 281.8, "one-shot HSE06": 326.3, "HSE06": 325.0}, "its_own_crystal's_part_of_that_meV_per_cation": {"r²SCAN+rVV10": 34.8, "r²SCAN": 50.0, "PBEsol": 52.3, "LDA": 40.1, "one-shot HSE06": 62.4, "HSE06": 62.7}, "coverage": "3.75 × (O replaced by 2 Cl) per nm²", "energy_of_the_change_from_the_bare_film_eV": {"for": "each (O replaced by 2 Cl)", "r²SCAN+rVV10": -1.05, "r²SCAN": -0.688, "PBEsol": -0.819, "LDA": -1.377, "one-shot HSE06": -0.543, "HSE06": -0.552, "methods_agree_on_the_sign": "yes"}}, "r²SCAN+rVV10_stress": {"about": "The film's stress beyond its crystal's, as the mean of its two faces. It's positive where a face would shrink, and x is along the cell's first axis.", "excess_stress_N_per_m": {"xx": -5.22, "yy": -2.04, "xy": 1.44}}, "r²SCAN+rVV10_polarisation": {"the_crystal's_bound_charge_by_formal_charges": "0.91 e on each face of the cell (55 μC/cm²), positive on the bottom"}, "levels_eV": {"the_top's_vacuum_over_the_bottom's": {"r²SCAN+rVV10": 0.01, "r²SCAN": 0.01, "PBEsol": 0.01, "LDA": 0.01, "HSE06": 0.01}, "about_the_edges": "Against the vacuum beside each face. The film's own edges are its last filled and first empty levels, wherever in the film they lie.", "the_film's_own_edges": {"r²SCAN+rVV10": {"top": {"ionisation_energy": 7.81, "electron_affinity": 4.56}, "bottom": {"ionisation_energy": 7.8, "electron_affinity": 4.56}, "gap": 3.25}, "one-shot HSE06": {"top": {"ionisation_energy": 8.47, "electron_affinity": 4.11}, "bottom": {"ionisation_energy": 8.47, "electron_affinity": 4.1}, "gap": 4.37}, "HSE06": {"top": {"ionisation_energy": 8.44, "electron_affinity": 4.21}, "bottom": {"ionisation_energy": 8.44, "electron_affinity": 4.2}, "gap": 4.23}}}, "r²SCAN+rVV10_structure": {"about": "Coordinations are Hoppe's effective ones, with their weighted bond lengths. An anion's charge is Bader's, with its hydrogens'. A face's anions are those down to 1.2 Å under its outer layer of cations.", "space_group_within_0.05_A": "Pc", "its_cut_leaves_two_like_faces": false, "the_crystal": {"coordination": 6.8, "bond_A": 2.148, "bader_charge_e": 2.68, "anions": ["4 O on 3 cations at 2.12 Å, -1.33 e", "4 O on 4 cations at 2.19 Å, -1.35 e"]}, "layers_of_cations_from_the_top": {"coordination": [6.3, 6.7, 6.8, 6.8, 6.7, 6.3], "bond_A": [2.221, 2.145, 2.147, 2.147, 2.145, 2.221], "bader_charge_e": [2.57, 2.68, 2.68, 2.68, 2.68, 2.57]}, "spacings_between_them_A": [2.361, 2.71, 2.36, 2.71, 2.361], "their_changes_from_the_crystal's_percent": [-7.1, 6.6, -7.2, 6.6, -7.1], "each_face's_anions_and_any_foreign_ones_inside": {"top": ["2 Cl on 2 cations at 2.61 Å, -0.64 e", "1 O on 2 cations at 1.91 Å, -1.14 e", "2 O on 4 cations at 2.19 Å, -1.36 e"], "bottom": ["2 Cl on 2 cations at 2.61 Å, -0.64 e", "1 O on 2 cations at 1.91 Å, -1.14 e", "2 O on 4 cations at 2.19 Å, -1.36 e"]}, "cell_A": [[5.062, 0.0, 0.0], [0.0, 5.273, 0.0], [0.0, 0.0, 30.2]], "fractional_positions": {"Cl": "0.0326 0.2073 0.7679; 0.4738 0.7867 0.7674; 0.4737 0.2867 0.2327; 0.0322 0.7073 0.2321", "O": "0.9589 0.6868 0.7361; 0.5094 0.2293 0.6773; 0.0110 0.2627 0.6719; 0.5198 0.7396 0.6662; 0.0238 0.7566 0.6567; 0.3996 0.3707 0.5969; 0.9007 0.1313 0.5954; 0.4044 0.8652 0.5726; 0.8957 0.6260 0.5709; 0.5128 0.2324 0.5069; 0.0161 0.2662 0.5062; 0.0161 0.7662 0.4938; 0.5128 0.7324 0.4932; 0.8957 0.1260 0.4291; 0.4044 0.3652 0.4274; 0.9008 0.6312 0.4046; 0.3997 0.8707 0.4032; 0.0238 0.2566 0.3434; 0.5198 0.2396 0.3338; 0.0111 0.7626 0.3281; 0.5094 0.7292 0.3227; 0.9588 0.1867 0.2639", "Zr": "0.7918 0.9673 0.7071; 0.2462 0.5280 0.7069; 0.2735 0.0319 0.6292; 0.7606 0.4692 0.6284; 0.7664 0.9679 0.5391; 0.2647 0.5302 0.5391; 0.2647 0.0302 0.4610; 0.7664 0.4678 0.4609; 0.7606 0.9692 0.3716; 0.2735 0.5318 0.3708; 0.2462 0.0279 0.2931; 0.7918 0.4673 0.2929"}}, "notes_on_the_results": {"doubts": ["This film has left the phase that it was cut from, so its values are those of what it became, and its energy for each area isn't that phase's surface energy. ", "The bare film leaves this phase, so the energy of the change from it includes that, and is only rough. "]}, "run_times": ["a crystal's r²SCAN+rVV10 relaxation in VASP, with steps from PET-MAD, 10 runs (12 to 24 atoms): 274 to 1,537 s each on 16 vCPUs (AMD EPYC, Intel Xeon).", "a search of the faces with the learned potential PET-MAD, 5 runs (36 to 38 atoms): 276 to 636 s each on 16 vCPUs (AMD EPYC, Intel Xeon).", "a film's r²SCAN+rVV10 relaxation in VASP, with steps from PET-MAD, 19 runs (36 to 38 atoms): 566 to 2,523 s each on 16 vCPUs (AMD EPYC, Intel Xeon).", "relaxations with the learned potential PET-MAD, 3 runs (36 to 38 atoms): 31 to 82 s each on 8 vCPUs (AMD EPYC).", "a film's single points in VASP, in r²SCAN+rVV10, r²SCAN, PBEsol and the LDA, with Bader's charges by critic2, 2 runs (36 to 38 atoms): 558 to 696 s each on 16 vCPUs (AMD EPYC).", "a film's one-shot HSE06 single point in VASP, after one in r²SCAN+rVV10, 2 runs (36 to 38 atoms): 393 to 519 s each on 16 vCPUs (AMD EPYC).", "a film's HSE06 single point in VASP, after one in r²SCAN+rVV10, 2 runs (36 to 38 atoms): 1,813 to 2,533 s each on 32 vCPUs (AMD EPYC).", "a crystal's single points in VASP, in r²SCAN+rVV10, r²SCAN, PBEsol and the LDA, with Bader's charges by critic2 (12 atoms): 222 s on 8 vCPUs (AMD EPYC).", "a crystal's one-shot HSE06 single point in VASP, after one in r²SCAN+rVV10, 3 runs (12 atoms): 152 to 197 s each on 8 vCPUs (AMD EPYC).", "a crystal's HSE06 single point in VASP, after one in r²SCAN+rVV10 (12 atoms): 718 s on 16 vCPUs (AMD EPYC).", "a crystal's single points in VASP, in r²SCAN+rVV10, r²SCAN, PBEsol and the LDA, with Bader's charges by critic2, 2 runs (12 atoms): 179 to 240 s each on 16 vCPUs (AMD EPYC).", "a crystal's HSE06 single point in VASP, after one in r²SCAN+rVV10, 2 runs (12 atoms): 1,148 to 1,197 s each on 32 vCPUs (AMD EPYC).", "a crystal's r²SCAN+rVV10 relaxation in VASP, with steps from PET-MAD, 2 runs (12 atoms): 330 to 446 s each on 8 vCPUs (Intel Xeon).", "a molecule's r²SCAN+rVV10 relaxation in VASP, and its single points in the other functionals, 2 runs (2 to 3 atoms): 239 to 457 s each on 16 vCPUs (AMD EPYC)."]}